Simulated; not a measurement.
{"formula": "CaMg9Au2", "space_group": "I4_1/amd", "property": "electric field gradients and quadrupole couplings", "method": {"name": "r²SCAN", "program": "dft", "known_error": "These runs use's own PAW data, which differ from the ground state's."}, "notes": ["The gradients are for atoms at rest. Vzz is the tensor's principal value of largest size. A coupling is the size of eQVzz/h, for the isotope's tabulated quadrupole moment Q (Stone, IAEA, INDC(NDS)-0833, 2021). A site's number counts its element's sites in the structure's order.", "Spin–orbit coupling is left out, which can move the gradients at and beside Au. In our tests it moved some heavy elements' by next to nothing, and Bi's in Bi₂Se₃ by over half."], "caution": "Some of these results are doubtful; see the notes after them.", "structure": {"origin_choice": 2, "cell": {"a": 11.881, "c": 7.577}, "sites": [["Ca", "4a", 0, 0.75, 0.125], ["Mg", "4b", 0, 0.25, 0.375], ["Mg", "32i", 0.1228, 0.0514, 0.1888], ["Au", "8d", 0, 0, 0.5]], "relaxed_in": "r²SCAN", "starting_structure": "a calculated one from the Alexandria database"}, "values": {"sites": {"Ca": {"Vzz_1e21_V_per_m2": -0.5, "asymmetry": 0.0, "isotope": "43Ca", "quadrupole_coupling_size_MHz": 0.496, "highest_NQR_line_MHz": 0.106}, "Mg1": {"Vzz_1e21_V_per_m2": 0.58, "asymmetry": 0.0, "isotope": "25Mg", "quadrupole_coupling_size_MHz": 2.8, "highest_NQR_line_MHz": 0.841}, "Mg2": {"Vzz_1e21_V_per_m2": -0.84, "asymmetry": 0.63, "isotope": "25Mg", "quadrupole_coupling_size_MHz": 4.05, "highest_NQR_line_MHz": 1.14}, "Au": {"Vzz_1e21_V_per_m2": 10.1, "asymmetry": 0.42, "Vzz_axis": "at 56° to its shortest bond (to Mg)", "isotope": "197Au", "quadrupole_coupling_size_MHz": 133, "highest_NQR_line_MHz": 68.4}}}, "ground_state": {"method": "r²SCAN", "program": "dft", "energy_above_hull_meV_per_atom": 40, "magnetic_order": "none"}, "notes_on_the_results": {"notes": ["By Löwdin's projections in the DFT code, Au's d orbitals hold 9.82 electrons, and dxy + dx²−y² − (dxz + dyz)/2 − dz² is −0.02, with z along the axis of Vzz. These counts move charge from anions to cations, so they compare only between sites with like neighbours, and to about 0.03 electron. A positive imbalance makes Vzz more positive, but uneven p orbitals, which aren't counted, often outweigh it.", "The gradient at Au is less sure than the known error says. Those of linear gold(I) were 11 to 38% too small, and those of square-planar gold(III) up to 1.9 mm/s off, most of all where the measured one is near zero.", "At Ca, Mg1 and Mg2, a coarser mesh of k-points may change the gradient by up to a quarter, or by 0.04 × 10²¹ V/m² where it is small."]}, "run_times": {"this_property": ["r²SCAN single point with electric field gradients (24 atoms, 360 k-points): 2.4 min on 4 vCPUs (Intel Xeon).", "r²SCAN single point with electric field gradients on a coarser k-mesh as a check (24 atoms, 180 k-points): 2.5 min on 4 vCPUs (Intel Xeon).", "r²SCAN single point (24 atoms, 180 k-points): 39 s on 16 vCPUs (Intel Xeon).", "Together these used 30 vCPU-minutes."]}}